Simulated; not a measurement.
{"formula": "K2Zn(H2P2O7)2·2H2O", "space_group": "P-1", "property": "point defect", "of": {"defect": "O vacancy", "site": ["O", "2i", 0.0487, 0.2084, 0.7657]}, "method": {"name": "DD-RSH-CAM supercell at one k-point, with the atoms held where r²SCAN left them after a search in PBEsol, and corrected for its size", "program": "VASP 6.6.1, with our DFT code for the band gap and the permittivities, and pydefect 0.10.1 for the correction", "known_error": "Seven anion vacancies' levels were 0.2 eV from measured ones on average."}, "notes": ["Only the nearest neighbours are listed, so longer bonds may be left out.", "In our tests on nine oxides of Zn, Cd or main-group metals, DD-RSH-CAM's gap was always wider than the measured one, by 0.7 eV on average. So this gap may be too wide, and levels may lie nearer one edge or both than is given.", "The remaining notes are on the crystal's structure and ground state.", "The gap in r²SCAN is typically 20 to 30% too narrow, by our tests."], "caution": "Some of these results are doubtful; see the notes after them.", "values": {"host_band_gap_eV": 10.39, "stable_charges": [2, 0], "further_charges_may_be_stable": true, "transition_levels": [{"charges": "+2/0", "above_valence_band_eV": 5.27, "below_conduction_band_eV": 5.12}]}, "structure": {"cell": {"a": 6.835, "b": 7.364, "c": 7.549, "alpha": 80.39, "beta": 72.46, "gamma": 82.96}, "sites": [["K", "2i", 0.3898, 0.7611, 0.2008], ["Zn", "1a", 0, 0, 0], ["H", "2i", 0.113, 0.3133, 0.7837], ["H", "2i", 0.1278, 0.1747, 0.642], ["H", "2i", 0.2508, 0.4529, 0.0315], ["H", "2i", 0.4477, 0.2259, 0.4266], ["P", "2i", 0.179, 0.2232, 0.2539], ["P", "2i", 0.2502, 0.6873, 0.7409], ["O", "2i", 0.0487, 0.2084, 0.7657], ["O", "2i", 0.0626, 0.7345, 0.6484], ["O", "2i", 0.2079, 0.1046, 0.1027], ["O", "2i", 0.2432, 0.8242, 0.8697], ["O", "2i", 0.2417, 0.488, 0.8317], ["O", "2i", 0.2661, 0.1433, 0.413], ["O", "2i", 0.2671, 0.4153, 0.1639], ["O", "2i", 0.4343, 0.7099, 0.5591]], "relaxed_in": "r²SCAN", "starting_structure": "a measured one from the Crystallography Open Database"}, "ground_state": {"method": "r²SCAN", "program": "our DFT code", "energy_above_hull_meV_per_atom": 0, "magnetic_order": "none"}, "notes_on_the_results": {"notes": ["Charges from +2 to 0 were calculated, in a supercell of 93 atoms whose images lie 9.6 Å apart. There, at one mean-value k-point, away from Γ, VASP relaxed ten defect structures with PBEsol, and then, with r²SCAN, the best at each charge that the defect held. A relaxation stops, often at its first step in the second functional, once it is predicted to gain under 4 meV more in the first or 8 meV in the second, and that gain is counted. One that runs out of steps may have up to 50 meV left. The size correction (after Kumagai and Oba) uses a static permittivity of 5.1 to 6.6 by axis. Of two sites it is on the one that is lowest at a charge of +2, by 2.33 eV in PBEsol. Its other charges were started only there, and on another site its levels may differ. Of the eight sites that O has, only three were calculated.", "VASP then ran DD-RSH-CAM on three of the defect's structures and on the perfect cell, with the atoms held. Those are the states that were stable in r²SCAN or might become so, and the hybrid hasn't tested any other charge. The valence-band top is the perfect cell's highest level, moved by r²SCAN's step from its k-point to the true top, and the gap of 10.4 eV is DD-RSH-CAM's by our DFT code. DD-RSH-CAM's share of exact exchange falls from 100% at short range to 43% at long range, which is the inverse of the crystal's electronic permittivity, and is half way between at 0.3 Å.", "As the Fermi level rises through the gap, the defect's charge goes from +2 to 0. (+2/0) lies 5.27 eV above the valence-band top and 5.12 eV below the conduction-band bottom. It takes more than one electron at once (negative U), and there the charge +1 lies 2.50 eV higher. No negative state was found to be stable in the gap.", "Counting from the valence-band top, the study from r²SCAN's energies, in HSE06's gap of 7.1 eV, has (+2/0) at 2.78 eV. That puts (+2/0) 4.35 eV below HSE06's conduction-band bottom.", "At a charge of +2, one H atom nearby moves 2.1 Å away from the site, and then has 1 O at 0.98 Å, while one other H atom moves 1.0 Å away from the site. At a charge of 0, its 2 nearest H (at first 0.98 Å away) move about 0.55 Å inwards.", "At a charge of +2, DD-RSH-CAM leaves a force of 1.8 eV/Å, net of any in the perfect cell, on an atom, so that state might gain up to some tenths of an eV by relaxing.", "It didn't settle on every site, so a lower one may have been missed. No run was made at a negative charge, since the search stops where PBEsol shows no level of the defect's own for more electrons, so such a state isn't ruled out."]}, "run_times": {"this_property": ["Our DFT code, r²SCAN DFPT permittivity and Born charges with their ground state (31 atoms, 36 k-points, further k-points of its own for the field's response): 23 s on 16 vCPUs (AMD EPYC).", "Our DFT code, RPA@r²SCAN dielectric matrix at one q-point with its ground state (31 atoms, 2 k-points, 1,486 empty bands, 150 eV screening cutoff): 43 s on 16 vCPUs (AMD EPYC).", "Our DFT code, DD-RSH-CAM single point (31 atoms, 3×3×3 k-mesh): 2.7 min on 16 vCPUs (AMD EPYC).", "Our DFT code, DD-RSH-CAM's screened stand-in single point with band energies (31 atoms, 3×3×3 k-mesh, bands at 1 k-point): 2.8 min on 16 vCPUs (AMD EPYC).", "Our DFT code, r²SCAN single point (31 atoms, 36 k-points): 9 s on 16 vCPUs (AMD EPYC).", "Our DFT code, HSE06 single point with band energies (31 atoms, 3×3×3 k-mesh, bands at 1 k-point): 2.9 min on 16 vCPUs (AMD EPYC).", "Our DFT code, r²SCAN single point with band energies (31 atoms, 60 k-points, bands at 4 k-points): 11 s on 16 vCPUs (AMD EPYC).", "Our DFT code, r²SCAN DFPT Γ-point phonons, permittivity and Born charges with their ground state (31 atoms, 36 k-points, further k-points of its own for the field's response): 97 s on 16 vCPUs (AMD EPYC).", "pydefect, finite-size charge corrections, 9 runs: 2 to 3 s each on 4 vCPUs, summing to 21 s.", "Its runs, timed or not, include those on the perfect crystal, and the semilocal search for the defect's structures."]}}